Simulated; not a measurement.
{"fragment": "CF2", "formula": "CF2", "face": "Mo(110)", "about": "Part of a network of reactions for the thermal atomic layer deposition of Mo on itself. The slab was cut from the crystal at rev-vdW-DF2's lattice (a = 3.149 Å), and is 6.7 Å thick, with its lowest 50% of atoms held. In rev-vdW-DF2's tests of this slab with Cl, CO and an adatom, a finer k-mesh than the energies' moved an energy of adsorption by up to 0.03 eV (1.5%), a wider cell (where the site was the same) by 0.02 eV (0.8%), and more held layers by 0.02 eV (0.9%), where the percentages are of those energies' mean size. ", "method": "Plane-wave PAW DFT. rev-vdW-DF2 made the structures and vibrations, from starts that learned potentials proposed, and r²SCAN+rVV10, optB88-vdW and RPBE are single points on those structures. optB88-vdW is close kin to rev-vdW-DF2, so their agreement shows little, and RPBE has no dispersion, so it binds large fragments too weakly. A star marks what is adsorbed. Each fragment is alone in its cell on a clean face, where a film that grows is crowded and rough. Energies are electronic, with no zero-point energy unless they say so. The slab is Mo64, with its lowest 32 atoms held, in a cell of 1.12 nm² by 22.5 Å, with a dipole correction. Its k-mesh is 2×2 shifted for structures and 3×3 for energies, which are extrapolated from a Gaussian smearing of 0.2 eV. Each energy had a search for lower electronic states. rev-vdW-DF2's also tested for a magnet, and the other methods have spin only where it found one. Free molecules and solids were relaxed in rev-vdW-DF2 too, in cells and meshes of their own, and each method has one cutoff for them and the slab. Atoms count as bonded within 1.22 times the sum of their covalent radii plus 0.1 Å, and hollows of different stacking aren't told apart. Wavenumbers are with the slab held still, so by the reduced mass the stretch of a bond to one of its atoms is too low, by up to about half where that atom is much the lighter.", "search": "The learned potential PET-MAD relaxed 112 starts, which were made by docking it at random sites. It then tried 64 changes to the lowest. Another learned potential relaxed 144 more starts. DFT relaxed 5 of the proposed structures.", "known_errors": ["Against 9 binding energies of H, O and small molecules on Ru, Rh and Ir, derived from measurements, the mean absolute error was 0.33 eV (29% of the mean size) in rev-vdW-DF2, 0.49 (43%) in r²SCAN+rVV10, 0.33 (29%) in optB88-vdW and 0.29 (25%) in RPBE. In rev-vdW-DF2, all of them were too strong. RPBE's error is mostly that of NH₃ and two alkanes, which it binds too weakly or not at all. In rev-vdW-DF2, 7 differences between them of over 0.2 eV (0.61 on average) were 25% off, and 100% had the right sign. So rev-vdW-DF2 missed our pass mark (0.2 eV and 25%, with differences under 50% off and 85% right in sign). Trends between faces are barely tested. No measured case had a halogen, a precursor or a large ligand, or was on Mo or a compound.", "A random 75 early fragments were searched again, about three times as hard and from another seed. In rev-vdW-DF2 that found a state over 0.1 eV lower (3% of a mean formation energy) in 6 of them, by at most 0.8 eV. The larger ones among them had had about 50 to 65 starts on PET-MAD, where later ones have 112."], "first_starts_that_became_something_else_on_PET-MAD": {"CF* + F*": 101}, "formation_energy_eV": {"reaction": "2 HF(g) + CH4(g) → CF2* + 3 H2(g)", "rev-vdW-DF2": 2.14, "r²SCAN+rVV10": 2.2, "optB88-vdW": 2.07, "RPBE": 2.95, "range": "0.88 eV, 38% of their mean size (0.13 eV without RPBE)", "signs": "agree"}, "in_rev-vdW-DF2": {"bonded": "F to 1 Mo (×2); C to 3 Mo", "bonds_to_the_slab_Å": {"F1–Mo(s)": [2.41], "C2–Mo(s)": [2.07, 2.41, 2.41], "F3–Mo(s)": [2.41]}, "own_bonds_Å": {"F1–C2": 1.42, "C2–F3": 1.42}, "bader_charge_e": -0.88, "bader_charges_e": {"F1": -0.62, "C2": 0.36, "F3": -0.62}, "work_function_eV": {"clean": 4.84, "with_it": 4.92}, "d_band_centre_of_the_bonded_atoms_when_clean_eV": -0.21, "largest_move_of_a_slab_atom_Å": 0.13, "wavenumbers_cm-1": "73 86 117 223 267 307 519 734 841", "structure_Å": "F1 0.00 0.00 2.36; C2 -0.24 -1.17 1.59; F3 -1.27 -1.80 2.35; Mo(s) -0.14 0.67 0.04; Mo(s) -1.95 -1.89 0.04; Mo(s) 0.91 -1.99 0.08"}, "doubts": ["Some of these results are doubtful; see the notes after them."], "notes_on_the_results": {"doubts": ["In DFT 4 of its 5 starts didn't stay whole, and the lowest of those became CF* + F*, so this minimum may be a high and short-lived one, whose energy is no guide to how strongly the face binds it."]}, "run_times": ["a search for a fragment's poses with the learned potential PET-MAD (67 atoms): 480 s on 16 vCPUs (AMD EPYC).", "relaxations with a learned potential, and not DFT (67 atoms): 18 s on one shared H100.", "rev-vdW-DF2 relaxation of a slab, 6 runs (64 to 67 atoms): 29 to 202 s each on 16 vCPUs (AMD EPYC).", "rev-vdW-DF2 single point on a slab, with a search for lower electronic states, 3 runs (64 to 67 atoms): 19 to 294 s each on 16 vCPUs (AMD EPYC).", "r²SCAN+rVV10 single point on a slab, with a search for lower electronic states, 2 runs (64 to 67 atoms): 123 to 163 s each on 16 vCPUs (AMD EPYC).", "optB88-vdW single point on a slab, with a search for lower electronic states, 2 runs (64 to 67 atoms): 37 to 66 s each on 16 vCPUs (AMD EPYC).", "RPBE single point on a slab, with a search for lower electronic states, 2 runs (64 to 67 atoms): 32 to 55 s each on 16 vCPUs (AMD EPYC).", "rev-vdW-DF2 force constants of an adsorbate by finite differences in the DFT code (67 atoms): 238 s on 16 vCPUs (AMD EPYC)."]}